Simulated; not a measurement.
{"formula": "MnS2", "space_group": "C2/m", "property": "magnetocrystalline anisotropy and orbital moments", "method": {"name": "r²SCAN with spin–orbit coupling, in the projected form, by second variation", "program": "dft", "known_error": "On insulators with first-row d³ or high-spin d⁵ ions in our tests, it missed the measured anisotropy by up to 0.35 meV per magnetic atom. On eight of those in the DFT code, second variation missed by up to 0.13 meV, which was half of that crystal's measured value, and gave the wrong sign for one with a tiny anisotropy. r²SCAN has no unique form for spins that can tilt. On 60 random magnets with small cells, in the DFT code but with older PAW data and coarser k-meshes, the spin–orbit part in its multicollinear form, which we trust less, differed from the projected form's by a median of 21%, and had the other sign for 6. In the projected form, second variation came within 10% of self-consistent runs for 56 of the 58 of those that had both."}, "notes": ["These values belong to the calculated collinear order, which may well not be the real one, and another order would have others.", "In the calculated order, spins are opposed in all of the Mn–Mn pairs at 3.28 Å and in none at 3.34 Å. The real crystal's pattern can be another.", "An element's sites are numbered as they come in the structure.", "The remaining notes are on the crystal's structure and ground state.", "Without a U, the gap in r²SCAN+rVV10 of a compound with moments on an open d shell can be several times too narrow.", "r²SCAN+rVV10 can choose the wrong magnetic order, or give one to a crystal that really has none."], "values": {"anisotropy_constant_MJ_per_m3": 0.096, "anisotropy_energy_meV_per_magnetic_atom": 0.033, "easy_axis": "b", "hard_axis": "[401]", "direction_is_clear_of_the_known_error": false, "orbital_moments_μB": {"spins along b": {"Mn": 0.003}, "spins along [0.02 0 1]": {"Mn": 0.003}}}, "structure": {"cell": {"a": 11.712, "b": 3.341, "c": 5.745, "beta": 99.41}, "sites": [["Mn", "4i", 0.2505, 0, 0.246], ["S", "4i", 0.1334, 0, 0.8766], ["S", "4i", 0.3624, 0, 0.6218]], "relaxed_in": "r²SCAN+rVV10", "starting_structure": "a calculated one from the Materials Project"}, "ground_state": {"method": "r²SCAN+rVV10", "program": "dft", "energy_above_hull_meV_per_atom": 0, "magnetic_order": "antiferromagnetic"}, "notes_on_the_results": {"notes": ["Spin–orbit coupling is added to the collinear state by second variation. In r²SCAN the spin moments within atomic spheres are Mn ±2.92, S2 ±0.12 μB. Without spin–orbit coupling, and on a rough k-mesh, the gap is about 0.6 eV.", "The easiest direction comes out as b. Spins along [0.02 0 1] cost 0.0331 meV per magnetic atom more, and along [401], the hardest, 0.0975. The barrier between the first two is K = 0.096 MJ/m³, to within about 0.003 from the k-points and their smearing. K is less than semilocal functionals usually miss by in an insulator, so which direction is easier isn't settled.", "In meV per magnetic atom, the energy along [0.02 0 1] less that along b is made of −0.012 from spin–orbit coupling in second variation and +0.045 from the dipolar fields between the atoms (without a sample's shape). Half the change in each element's spin–orbit energy is Mn −0.014, S +0.003. That splits what two elements cause together equally between them, and would add up to the first part if second order were exact.", "Orbital moments are means over a site's atoms, projected on orthogonalised (Löwdin) atomic orbitals, in second variation, and positive where parallel to the atom's spin.", "The dipolar part is summed over the spin density of the run without spin–orbit coupling. It leaves out each atom's field on itself, taking an atom to be all the points that lie nearest to it.", "In its projected form, r²SCAN sees the spin density only along the direction that is being tested, so a tilt of the spins away from that direction has no exchange field.", "The finest k-mesh has 648 points, with a smearing of 0.05 eV. The directions are compared by their free energies at that smearing. The PAW data and the cutoff, of 528 eV, are the defaults of the DFT code.", "The anisotropy is for 0 K, and includes the dipolar energy. We haven't tested the orbital moments against measurements. The anisotropy belongs to the distorted crystal, and can be quite different in space group R-3m, with which the relaxation began.", "The remaining notes are on the crystal's structure and ground state.", "The crystal's structure is within 0.1 Å of space group R-3m.", "The crystal's relaxation began in space group R-3m with 3 atoms in the primitive cell, and didn't keep that symmetry."]}, "run_times": {"this_property": ["r²SCAN single point (12 atoms, 81 k-points, spin-polarised): 19 s on 4 vCPUs (Intel Xeon).", "NumPy and SciPy, dipolar sum over the spin density: 10 s on 4 vCPUs (Intel Xeon).", "r²SCAN single point with force-theorem magnetic anisotropy, continued from the converged state (12 atoms, 81 k-points, 648-point k-mesh for the non-self-consistent bands, spin-polarised): 3.1 min on 4 vCPUs (Intel Xeon).", "Together these used 14 vCPU-minutes."]}}